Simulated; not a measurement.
{"formula": "C28H30MnN6O8S2", "space_group": "P-1", "property": "band gap", "method": {"name": "HSE06, without phonons or spin–orbit coupling", "program": "dft", "known_error": "In our tests on eight chalcogenides of divalent manganese, HSE06 missed the measured gap by 0.3 eV on average, and was about 1 eV too narrow in the one oxide."}, "notes": ["HSE06 can hold up moments and open a false gap in a compound that is really a metal, as many with one d electron or a mixed valence are.", "Coordinates of k are in the reciprocal axes of the conventional cell.", "The remaining notes are on the crystal's structure and ground state.", "r²SCAN+rVV10 can choose the wrong magnetic order, or give one to a crystal that really has none."], "caution": "The crystal's structure or ground state is in some doubt; see the notes after the results.", "values": {"band_gap_eV": 1.55, "gap_type": "direct", "valence_top_at": "zone-boundary point k = (0.5, −0.5, 0)", "conduction_bottom_at": "zone-boundary point k = (0.5, −0.5, 0)", "least_direct_gap_eV": 1.55}, "structure": {"cell": {"a": 6.948, "b": 7.762, "c": 14.695, "alpha": 102.64, "beta": 100.03, "gamma": 92.6}, "sites": [["N", "2i", 0.0603, 0.0985, 0.8726], ["N", "2i", 0.0772, 0.6516, 0.4151], ["N", "2i", 0.1165, 0.2524, 0.0932], ["H", "2i", 0.0407, 0.358, 0.9394], ["H", "2i", 0.0689, 0.4785, 0.7983], ["H", "2i", 0.0803, 0.8475, 0.7933], ["H", "2i", 0.1122, 0.9454, 0.6471], ["H", "2i", 0.1394, 0.1755, 0.5672], ["H", "2i", 0.218, 0.3944, 0.6367], ["H", "2i", 0.2912, 0.6451, 0.9438], ["H", "2i", 0.2793, 0.9324, 0.2875], ["H", "2i", 0.3416, 0.8861, 0.0895], ["H", "2i", 0.3454, 0.1848, 0.4389], ["H", "2i", 0.3727, 0.8204, 0.8955], ["H", "2i", 0.4305, 0.7136, 0.1918], ["H", "2i", 0.4643, 0.0844, 0.2724], ["H", "2i", 0.4701, 0.0812, 0.6643], ["H", "2i", 0.5271, 0.7635, 0.9913], ["Mn", "1a", 0, 0, 0], ["C", "2i", 0.0573, 0.2714, 0.8729], ["C", "2i", 0.0733, 0.3376, 0.7942], ["C", "2i", 0.0816, 0.9866, 0.7923], ["C", "2i", 0.0939, 0.2202, 0.7107], ["C", "2i", 0.0987, 0.0419, 0.7104], ["C", "2i", 0.1061, 0.2833, 0.6219], ["C", "2i", 0.1041, 0.4729, 0.408], ["C", "2i", 0.2439, 0.7607, 0.4645], ["C", "2i", 0.2411, 0.3382, 0.1528], ["C", "2i", 0.3102, 0.4661, 0.4545], ["C", "2i", 0.3747, 0.7747, 0.9606], ["C", "2i", 0.3948, 0.6401, 0.4888], ["C", "2i", 0.4118, 0.3197, 0.4646], ["C", "2i", 0.4295, 0.9477, 0.2757], ["O", "2i", 0.0225, 0.6473, 0.6273], ["O", "2i", 0.255, 0.9214, 0.4829], ["O", "2i", 0.2914, 0.9024, 0.0249], ["O", "2i", 0.4528, 0.8369, 0.1879], ["S", "2i", 0.4114, 0.4549, 0.2364]], "relaxed_in": "r²SCAN+rVV10", "starting_structure": "a measured one from the Crystallography Open Database"}, "ground_state": {"method": "r²SCAN+rVV10", "program": "dft", "energy_above_hull_meV_per_atom": 219, "band_gap_eV": 0.13, "magnetic_order": "ferromagnetic", "kind_of_order_is_decided_in_this_method": false}, "notes_on_the_results": {"notes": ["Both edges belong to the majority spin.", "The valence bands are as high at Γ, to within 0.01 eV.", "The conduction bands are as low at the zone-boundary point k = (0.5, 0.5, −0.5), to within 0.01 eV.", "The remaining notes are on the crystal's structure and ground state.", "The magnetic order is undecided, since the lowest states are too close to rank with confidence."]}, "run_times": {"this_property": ["HSE06 single point with band energies (75 atoms, 12 k-points, bands at 7 k-points, spin-polarised): 1.7 min on 32 vCPUs (AMD EPYC)."]}}